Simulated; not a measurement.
{"property": "migration barrier of a dopant or an impurity", "host": "Ta", "host_structure": "bcc", "guest": "F", "defect": "interstitial F", "definition": "The highest point of the lowest path that was found on which the guest can travel without end in at least one direction, counted from the defect's lowest form (a form is a relaxed local minimum). As for diffusion in equilibrium, the path needn't pass through that form, though a guest that starts there has to get out of it first. The guest may take a host atom's site while that atom stays beside it (within 3.3 Å for the lowest form, unless the path has a lower one, and about 4.7 Å on the way). It leaves out the energy to form the defect, and any trapping at others.", "method": "Plane-wave PAW DFT in our DFT code, on the host's r²SCAN lattice, with the supercell fixed and all atoms free. Forms were relaxed from many starts and joined by climbing-image elastic bands, in r²SCAN at 420 eV, in 128 sites with 2×2×2 k-points. In all it took 10 relaxations and 7 bands in r²SCAN. r²SCAN's barrier is from single points on the deciding structures, at 520 eV with 4×4×4 k-points. It has no spin polarisation. There is no zero-point, thermal, spin–orbit or added dispersion term.", "known_errors": "r²SCAN missed 13 measured barriers of H, C, N and O in elemental metals by 0.18 eV on average (at worst 0.60 too high). No compound was checked. The search can miss a lower form or path. A second one, with other random starts and twice the effort, moved 3 of 97 barriers by over 0.1 eV. VASP, on the same structures, came within 0.02 eV of 18 r²SCAN barriers of closed-shell defects in hosts with a gap, on average, and 0.11 at worst.", "migration_barrier_eV": {"r2SCAN": 0.49}, "r2SCAN_barrier_is_for_travel": "in all three dimensions", "directions": {"about": "These are r²SCAN's as relaxed, and those by extent count from form A. Directions and planes are in the conventional cell, and stand for their equivalents, which together may span more dimensions than one path does. All but the lowest had a lighter search, and so are upper bounds.", "r2SCAN_barriers_by_extent_of_travel_eV": {"in all three dimensions": 0.49}}, "path": {"about": "Structures and energies here are r²SCAN's as relaxed, before the final single points, and energies count from form A. A letter stands for all of a form's copies by symmetry, and a hop may be taken either way. Up to five of the lowest forms are listed, with those on the path. Other atoms than those named may lie well off their sites.", "forms": {"A": {"r2SCAN_energy_eV": 0.0, "is": "F between the sites. Nearest to the guest are 2 Ta at 2.06 Å and 4 Ta at 2.39 to 2.40 Å."}}, "hops": [{"hop": 1, "between": ["A", "A"], "largest_moves": "F by 1.6 Å", "r2SCAN_energies_along_it_eV": [0.0, 0.2, 0.49, 0.2, 0.0], "is_the_highest": true}], "a_sequence_of_hops_that_repeats": [1], "at_the_highest_saddle": "Nearest to the guest are 4 Ta at 2.10 Å."}, "r2SCAN_as_relaxed_by_sites_in_the_supercell_eV": {"128": 0.49}, "structures": {"about": "The cells are the host's r²SCAN ones. The atoms are those within 4.5 Å of the guest, in Å from it, as r²SCAN relaxed them. The saddle needn't lie beside the lowest form.", "space_group": "Im-3m (229)", "conventional_cell_ang": [[3.305, 0.0, 0.0], [0.0, 3.305, 0.0], [0.0, 0.0, 3.305]], "supercell_ang": [[0.0, 13.219, 0.0], [13.219, 0.0, 0.0], [0.0, 0.0, -13.219]], "lowest_form": ["F 0.00 0.00 0.00", "Ta 0.00 2.06 0.00", "Ta 0.00 -2.06 0.00", "Ta 1.69 0.00 -1.69", "Ta -1.70 0.00 -1.69", "Ta 1.70 0.00 1.70", "Ta -1.70 0.00 1.70", "Ta 0.00 1.66 -3.31", "Ta 0.00 -1.66 -3.31", "Ta 3.31 1.66 0.00", "Ta 3.31 -1.66 0.00", "Ta -3.31 1.66 0.00", "Ta -3.31 -1.66 0.00", "Ta 0.00 -1.66 3.31", "Ta 0.00 1.66 3.31", "Ta 1.69 3.36 -1.69", "Ta 1.69 -3.36 -1.69", "Ta -1.69 3.36 -1.69", "Ta -1.69 -3.36 -1.69", "Ta 1.69 3.36 1.69", "Ta 1.69 -3.36 1.69", "Ta -1.69 3.36 1.69", "Ta -1.69 -3.36 1.69"], "highest_saddle": ["F 0.00 0.00 0.00", "Ta 1.90 0.00 -0.91", "Ta -1.90 0.00 -0.91", "Ta 0.00 -1.90 0.92", "Ta 0.00 1.90 0.92", "Ta 0.00 1.71 -2.55", "Ta 1.71 0.00 2.55", "Ta 0.00 -1.71 -2.55", "Ta -1.71 0.00 2.55", "Ta 1.66 3.32 -0.84", "Ta -1.66 3.32 -0.84", "Ta 3.32 1.66 0.84", "Ta 1.66 -3.32 -0.84", "Ta 3.32 -1.66 0.84", "Ta -3.32 -1.66 0.84", "Ta -1.66 -3.32 -0.84", "Ta -3.32 1.66 0.84", "Ta -1.66 0.00 -4.12", "Ta 1.66 0.00 -4.12", "Ta 0.00 1.66 4.13", "Ta 0.00 -1.66 4.13"]}, "warnings_in_any_run_including_those_set_aside": {"cutoff_below_recommended": "The cutoff of 420 eV is below the recommended 500 eV."}, "run_times": ["a stretch of the search, which is many r²SCAN relaxations and elastic bands, in our DFT code (129 atoms): 5,510 s on 32 vCPUs (AMD EPYC).", "r²SCAN single point, at the higher cutoff and on the finer mesh, in our DFT code, 2 runs (129 atoms): 115 to 116 s each on 16 vCPUs (AMD EPYC).", "r²SCAN single point, at the higher cutoff and on the finer mesh, in our DFT code, 2 runs (129 atoms): 418 to 473 s each on 32 vCPUs (AMD EPYC)."]}